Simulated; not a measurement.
{"material": "amorphous Ga₆₃Sn₃₇ oxide", "family": "amorphous oxide semiconductors", "design": {"base": "Ga", "second": "Sn", "second_percent": 37, "third": null, "third_percent": 0, "fourth": null, "fourth_percent": 0}, "nominal_atomic_percent": {"Ga": 23.46, "O": 62.76, "Sn": 13.78}, "method": "One cell of this glass, which learned potentials quenched from the melt and DFT then relaxed. One cell's values scatter about the glass's. Springs kept the hot anions from pairing. So fast a quench leaves more disorder than a real glass has, and the composition may really crystallise or unmix. VASP then calculated the cells in r²SCAN+rVV10 at one k-point, without spin. A cell counts as relaxed if no force is over 0.15 eV/Å. A learned potential proposes how the ions follow a strain or a field, and directions in which it slides are pinned. That can leave one cell's modulus a fifth too high. The moduli are Voigt's averages, an upper bound. Neighbours are counted within 1.32 times the cation's usual distance to its three nearest anions, and their means are over the cations. The mean bond length averages each kind of bond's median. The formation energy is from the elements' crystals and molecules, whose runs had their own cutoff and k-meshes, with no correction. The electrons' responses are plain r²SCAN's. The spectrum is of independent electrons on a finer mesh, with the empty bands raised by HSE06's shift. Tauc's line is fitted where α is 30,000 to 200,000 per cm, and no gap is given where it ends well below the cells' lowest transitions. The index is at 633 nm, from ε∞ in a finite field, with that spectrum's dispersion.", "check_against_measurements": {"summary": "Against measurements on dense films and bulk glasses of oxides and oxynitrides, this method's mean error, and its root-mean-square error in a change, were: density 1% low and 5% (45 cases); Young's modulus 18% low and 21% (29 cases); index 1% high and 3% (34 cases); dielectric constant κ 3% low and 37% (76 cases); Tauc gap 13% low and 23% (31 cases, and 1 with no value). Over amorphous materials of all sorts, they were 1% high and 2% for 50 bond lengths, and 1% high and 13% for 53 coordination numbers. No formation energy or thermal conductivity was compared.", "properties": {"density": {"bar": "met", "least_change_taken_as_resolved": "12%"}, "Young's modulus": {"bar": "missed, with an error in a change of 21% (23% among films), against a bar of 11% and 64% for predicting no change", "least_change_taken_as_resolved": "26%"}, "refractive index": {"bar": "missed, with an error in a change of 4.1% among films, against a bar of 3.5% and 19% for predicting no change", "least_change_taken_as_resolved": "7%"}, "dielectric constant κ": {"bar": "missed, with an error in a change of 37% (45% among films), against a bar of 15% and 90% for predicting no change", "least_change_taken_as_resolved": "57%"}, "mean bond length": {"bar": "missed, with an error in a change of 2.7% among films, against a bar of 2% and 22% for predicting no change", "least_change_taken_as_resolved": "4%"}, "mean coordination number": {"bar": "missed, with an error in a change of 13% (15% among films), against a bar of 10% and 69% for predicting no change", "least_change_taken_as_resolved": "17%"}}}, "atoms_in_the_cell": {"Ga": 24, "O": 64, "Sn": 14}, "density_g_per_cm3": 5.694, "youngs_modulus_gpa": 100.603, "mean_coordination": 5.079, "mean_bond_length_angstrom": 1.971, "formation_energy_ev_per_atom": -1.854, "bulk_modulus_gpa": 98.547, "shear_modulus_gpa": 37.825, "failures": [], "structure_from_the_learned_potential": {"cubic_cell_side_angstrom": 10.852, "positions_angstrom": {"Ga": [[3.737, 7.031, 1.563], [3.228, 4.116, 1.412], [6.173, 8.167, 9.926], [0.209, 0.44, 7.455], [8.558, 6.909, 9.072], [7.789, 6.788, 5.43], [8.972, 4.812, 7.111], [0.503, 3.132, 10.362], [9.968, 0.32, 2.257], [5.821, 5.976, 7.75], [0.428, 8.326, 7.824], [7.841, 9.563, 7.281], [8.582, 3.023, 1.015], [6.182, 0.516, 6.233], [0.996, 5.999, 5.514], [2.593, 0.529, 8.98], [4.041, 4.293, 5.86], [5.609, 0.308, 9.324], [5.838, 5.126, 10.762], [1.342, 1.166, 4.579], [4.359, 3.342, 9.042], [0.62, 5.787, 9.295], [7.339, 3.194, 5.371], [1.128, 8.875, 1.552]], "O": [[4.217, 1.536, 9.397], [8.483, 1.144, 1.566], [5.079, 7.565, 8.4], [6.462, 6.726, 4.109], [10.397, 2.205, 7.573], [9.783, 3.878, 2.298], [5.572, 0.949, 2.116], [10.625, 7.496, 1.758], [3.653, 2.426, 1.997], [7.138, 6.579, 10.237], [8.351, 4.934, 5.176], [5.036, 5.52, 1.733], [3.639, 9.933, 9.379], [1.762, 7.058, 8.577], [4.658, 7.277, 10.798], [8.013, 0.524, 6.81], [10.845, 10.212, 0.826], [10.661, 4.697, 6.313], [9.281, 7.478, 4.461], [1.297, 4.062, 8.938], [0.851, 7.719, 6.06], [5.961, 9.882, 10.693], [9.755, 5.588, 8.592], [7.864, 3.38, 7.293], [5.82, 4.557, 8.958], [2.425, 5.688, 2.007], [3.739, 3.436, 4.323], [6.492, 3.478, 3.661], [8.374, 9.226, 0.822], [8.289, 6.185, 2.066], [3.553, 3.364, 7.418], [3.071, 0.692, 4.216], [1.209, 8.858, 3.531], [7.856, 8.747, 8.988], [0.353, 5.391, 3.886], [0.044, 5.163, 0.025], [5.775, 2.217, 5.729], [5.482, 5.308, 6.14], [9.679, 9.013, 6.892], [4.293, 8.334, 2.736], [5.696, 10.737, 4.58], [3.917, 8.726, 5.288], [6.961, 9.021, 2.817], [0.963, 2.826, 5.109], [2.544, 10.278, 1.785], [2.344, 5.077, 6.209], [0.423, 10.786, 5.598], [7.106, 8.53, 5.886], [10.252, 7.872, 9.465], [9.494, 9.823, 3.383], [1.926, 1.319, 7.428], [5.874, 10.319, 7.702], [7.06, 1.432, 9.669], [9.531, 2.753, 10.28], [1.527, 1.382, 10.32], [7.05, 4.037, 0.961], [0.591, 1.231, 2.835], [1.424, 3.318, 1.148], [8.842, 2.305, 4.709], [9.653, 0.177, 8.886], [1.11, 9.911, 8.402], [4.001, 4.302, 10.599], [7.712, 6.35, 7.354], [2.249, 7.865, 0.479]], "Sn": [[10.503, 9.02, 4.982], [6.897, 10.572, 1.508], [10.078, 3.747, 4.377], [4.899, 1.941, 3.729], [6.732, 5.193, 2.749], [8.752, 8.026, 2.522], [1.444, 3.307, 7.07], [5.712, 8.647, 4.405], [3.276, 8.032, 9.51], [8.553, 1.854, 8.446], [2.105, 1.334, 1.405], [0.324, 5.506, 1.898], [3.057, 9.593, 3.73], [9.604, 9.613, 10.179]]}}, "structure_relaxed_by_dft": {"cubic_cell_side_angstrom": 10.833, "positions_angstrom": {"Ga": [[3.721, 7.012, 1.574], [3.25, 4.119, 1.477], [6.187, 8.145, 9.908], [0.176, 0.464, 7.427], [8.561, 6.895, 9.064], [7.77, 6.764, 5.42], [8.963, 4.792, 7.101], [0.493, 3.148, 10.346], [9.949, 0.33, 2.272], [5.821, 5.955, 7.723], [0.446, 8.322, 7.81], [7.814, 9.556, 7.266], [8.54, 3.017, 1.016], [6.133, 0.517, 6.235], [1.01, 5.992, 5.491], [2.554, 0.515, 8.942], [4.051, 4.271, 5.82], [5.55, 0.286, 9.327], [5.788, 5.145, 10.748], [1.354, 1.172, 4.586], [4.318, 3.347, 9.039], [0.636, 5.792, 9.284], [7.334, 3.153, 5.372], [1.134, 8.865, 1.556]], "O": [[4.172, 1.533, 9.389], [8.461, 1.149, 1.575], [5.082, 7.554, 8.378], [6.453, 6.711, 4.081], [10.365, 2.242, 7.573], [9.75, 3.851, 2.294], [5.569, 0.938, 2.093], [10.607, 7.487, 1.752], [3.657, 2.388, 1.967], [7.146, 6.559, 10.234], [8.342, 4.9, 5.156], [4.99, 5.48, 1.784], [3.633, 9.908, 9.352], [1.787, 7.051, 8.552], [4.673, 7.196, 10.78], [7.97, 0.551, 6.818], [0.002, 10.212, 0.827], [10.66, 4.7, 6.307], [9.268, 7.453, 4.457], [1.322, 4.066, 8.926], [0.857, 7.714, 6.051], [5.921, 9.836, 10.694], [9.755, 5.574, 8.576], [7.826, 3.375, 7.297], [5.796, 4.548, 8.942], [2.393, 5.696, 2.022], [3.776, 3.489, 4.225], [6.528, 3.419, 3.634], [8.371, 9.203, 0.806], [8.283, 6.157, 2.067], [3.555, 3.341, 7.384], [3.089, 0.706, 4.231], [1.218, 8.84, 3.537], [7.857, 8.732, 8.973], [0.339, 5.385, 3.874], [0.021, 5.155, 0.02], [5.729, 2.224, 5.721], [5.502, 5.291, 6.1], [9.665, 9.017, 6.883], [4.296, 8.336, 2.717], [5.69, 10.723, 4.561], [3.915, 8.708, 5.281], [6.956, 9.009, 2.8], [0.978, 2.842, 5.091], [2.541, 10.273, 1.787], [2.371, 5.084, 6.189], [0.404, 10.772, 5.583], [7.091, 8.51, 5.871], [10.265, 7.861, 9.454], [9.479, 9.796, 3.381], [1.913, 1.323, 7.376], [5.845, 10.28, 7.696], [7.04, 1.379, 9.693], [9.492, 2.755, 10.255], [1.491, 1.391, 10.285], [7.007, 4.034, 0.949], [0.596, 1.238, 2.841], [1.414, 3.328, 1.166], [8.859, 2.263, 4.725], [9.622, 0.191, 8.866], [1.099, 9.924, 8.407], [3.959, 4.311, 10.595], [7.708, 6.338, 7.341], [2.263, 7.864, 0.465]], "Sn": [[10.481, 8.998, 4.974], [6.897, 10.555, 1.483], [10.062, 3.733, 4.363], [4.9, 1.93, 3.7], [6.722, 5.159, 2.752], [8.735, 8.002, 2.511], [1.446, 3.319, 7.057], [5.708, 8.633, 4.383], [3.302, 8.001, 9.495], [8.518, 1.865, 8.465], [2.085, 1.341, 1.384], [0.311, 5.49, 1.893], [3.063, 9.591, 3.725], [9.611, 9.604, 10.155]]}}, "run_times": ["melt and quench on the learned potential PET-MAD-S 1.6 (with VASP's single points, to correct its pressure), 6 runs (102 atoms): 2,735 to 5,084 s each on 16 vCPUs (AMD EPYC, Intel Xeon).", "r²SCAN+rVV10 relaxation in VASP, 6 runs (102 atoms): 702 to 2,853 s each on 16 vCPUs (AMD EPYC, Intel Xeon).", "r²SCAN response to a field in VASP, 4 runs (102 atoms): 2,392 to 3,146 s each on 16 vCPUs (AMD EPYC).", "r²SCAN+rVV10 force constants in VASP, 4 runs (102 atoms): 1,561 to 2,298 s each on 16 vCPUs (AMD EPYC).", "r²SCAN+rVV10 elastic constants in VASP, 6 runs (102 atoms): 1,873 to 3,361 s each on 16 vCPUs (AMD EPYC, Intel Xeon).", "HSE06 levels in VASP, 4 runs (102 atoms): 380 to 494 s each on 16 vCPUs (AMD EPYC, Intel Xeon).", "r²SCAN optical spectrum in VASP, 4 runs (102 atoms): 1,949 to 2,565 s each on 16 vCPUs (AMD EPYC)."]}